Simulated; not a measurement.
{"formula": "Rb6Te2O9", "space_group": "C2/c", "property": "electronic permittivity and Born charges", "method": {"name": "HSE06 perturbation theory, with the ions held, on the structure from r²SCAN", "program": "dft", "known_error": "In our tests of HSE06 on 19 crystals without moments, the electronic permittivity was typically 2% from the measured one, and at worst 35% too low."}, "notes": ["The indices and the reflectance, at normal incidence, hold well below the gap and above the vibrations, and the polarisability is by Clausius and Mossotti's relation. A single permittivity is a mean over directions, and the single index and the reflectance follow from the mean electronic permittivity. The principal indices are listed lowest first, and the birefringence is their spread.", "Tensors have x along a and y in the plane of a and b, and a Born tensor is that of the atom at its site's listed position, with a row for each direction of the field. An element's sites are numbered in the structure's order.", "The structure's stability wasn't tested in HSE06.", "The values leave out spin–orbit coupling.", "The remaining notes are on the crystal's structure and ground state.", "The gap in r²SCAN is typically 20 to 30% too narrow, by our tests."], "structure": {"cell": {"a": 12.056, "b": 12.694, "c": 11.035, "beta": 123.1}, "sites": [["Rb", "8f", 0.1275, 0.1502, 0.4752], ["Rb", "8f", 0.132, 0.3975, 0.0291], ["Rb", "8f", 0.2201, 0.3614, 0.7619], ["Te", "4e", 0, 0.3759, 0.25], ["Te", "4e", 0, 0.8965, 0.25], ["O", "4e", 0, 0.5247, 0.25], ["O", "8f", 0.0998, 0.3786, 0.4584], ["O", "8f", 0.1024, 0.0191, 0.7154], ["O", "8f", 0.1059, 0.1858, 0.9078], ["O", "8f", 0.132, 0.2926, 0.256]], "relaxed_in": "r²SCAN", "starting_structure": "a calculated one from the Materials Project"}, "values": {"electronic_permittivity": 2.57, "refractive_index": 1.6, "principal_refractive_indices": [1.591, 1.604, 1.613], "birefringence": 0.022, "reflectance_below_the_gap": 0.054, "electronic_polarisability_Å3_per_formula_unit": 29.0, "electronic_permittivity_tensor": [[2.54, 0, 0.02], [0, 2.57, 0], [0.02, 0, 2.6]], "born_charges_e": [{"site": "Rb1", "mean": 1.19, "tensor": [[1.15, 0.05, 0.13], [0.03, 1.21, -0.06], [0.14, -0.1, 1.2]]}, {"site": "Rb2", "mean": 1.22, "tensor": [[1.23, 0.1, -0.05], [0.05, 1.22, -0.22], [-0.08, -0.16, 1.2]]}, {"site": "Rb3", "mean": 1.33, "tensor": [[1.38, -0.12, -0.03], [-0.16, 1.29, -0.01], [-0.05, -0.09, 1.33]]}, {"site": "Te1", "mean": 3.62, "tensor": [[3.04, 0, 0.01], [0, 3.36, 0], [-0.02, 0, 4.47]]}, {"site": "Te2", "mean": 3.03, "tensor": [[3.1, 0, 0.06], [0, 3.06, 0], [0.17, 0, 2.95]]}, {"site": "O1", "mean": -1.69, "tensor": [[-1.24, 0, 0.05], [0, -2.24, 0], [0.09, 0, -1.59]]}, {"site": "O2", "mean": -1.73, "tensor": [[-1.4, 0.09, -0.02], [0.1, -1.43, -0.09], [0.03, -0.02, -2.36]]}, {"site": "O3", "mean": -1.4, "tensor": [[-1.63, 0.31, 0.05], [0.33, -1.42, -0.06], [0.01, -0.06, -1.14]]}, {"site": "O4", "mean": -1.4, "tensor": [[-1.21, -0.04, -0.09], [-0.04, -1.4, -0.33], [-0.14, -0.34, -1.59]]}, {"site": "O5", "mean": -1.69, "tensor": [[-1.97, 0.48, -0.04], [0.47, -1.55, 0.09], [-0.03, 0.12, -1.56]]}]}, "ground_state": {"method": "r²SCAN", "program": "dft", "energy_above_hull_meV_per_atom": 0, "magnetic_order": "none"}, "run_times": {"this_property": ["HSE06 single point (34 atoms, 9 k-points): 27 s on 16 vCPUs (AMD EPYC).", "HSE06 DFPT permittivity and Born charges with their ground state (34 atoms, 9 k-points, further k-points of its own for the field's response): 95 s on 32 vCPUs (AMD EPYC).", "Together these used 58 vCPU-minutes."]}}